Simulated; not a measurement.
{"formula": "Li3CuF7", "space_group": "Cm", "property": "Bader charges", "method": {"name": "r²SCAN, with Bader's analysis of the density", "program": "our DFT code", "known_error": "In our tests on over 100 crystals, our DFT code's and VASP's mean charges of an element differed by 0.01 e in the median, and by about 0.3 e at most, in perchlorates, where our DFT code's match a calculation with all the electrons."}, "notes": ["Sites are numbered by element in the order of the structure's list, and are given only where an element's atoms differ by 0.05 e or more.", "A Bader charge is not an oxidation state: in a salt it's usually smaller, and in an alloy it also counts how the atoms share the space.", "Our own script averages the atoms' charges, and gives any maximum of the density on a bond between two like atoms of a non-metal or metalloid to those atoms.", "The remaining notes are on the crystal's structure and ground state.", "r²SCAN can choose the wrong magnetic order, or give one to a crystal that really has none."], "caution": "The crystal's structure or ground state is in some doubt; see the notes after the results.", "structure": {"cell": {"a": 7.294, "b": 6.627, "c": 5.248, "beta": 109.46}, "sites": [["Li", "2a", 0, 0, 0], ["Li", "4b", 0.1372, 0.2339, 0.532], ["Cu", "2a", 0.4861, 0, 0.8778], ["F", "2a", 0.0279, 0, 0.3556], ["F", "2a", 0.2256, 0, 0.879], ["F", "2a", 0.7238, 0, 0.7917], ["F", "4b", 0.0601, 0.3084, 0.1287], ["F", "4b", 0.412, 0.1954, 0.6218]], "relaxed_in": "r²SCAN", "starting_structure": "a calculated one from the Alexandria database"}, "values": {"mean_charges_e": {"Li": 0.92, "Cu": 1.81, "F": -0.65}, "charges_of_unlike_sites_e": {"F1": -0.71, "F2": -0.7, "F3": -0.72, "F4": -0.58, "F5": -0.64}, "mean_basin_volumes_Å3": {"Li": 3.1, "Cu": 6.5, "F": 14.8}}, "ground_state": {"method": "r²SCAN", "program": "our DFT code", "energy_above_hull_meV_per_atom": 73, "magnetic_order": "antiferromagnetic", "kind_of_order_is_decided_in_this_method": false}, "notes_on_the_results": {"notes": ["The remaining notes are on the crystal's structure and ground state.", "The magnetic order is undecided, since the lowest states are too close to rank with confidence.", "Without a U, the gap in r²SCAN of a compound with moments on an open d shell can be several times too narrow."]}, "run_times": {"this_property": ["Our DFT code, r²SCAN single point with Bader charges (22 atoms, 160 k-points, spin-polarised): 59 s on 16 vCPUs (Intel Xeon)."]}}